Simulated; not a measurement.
{"formula": "Ba3V0.5P1.5O8", "space_group": "R-3m", "property": "random alloy", "of": {"alloy": "Ba3(V1-xPx)2O8", "x": 0.75}, "method": {"name": "r²SCAN on a special quasirandom cell of 130 atoms, at 0 K and without the entropy of mixing; the gap is HSE06's without spin–orbit coupling, self-consistent on one k-point, plus what a dense mesh adds in the end members, and with degenerate band edges averaged", "program": "The DFT code, and icet 4.0 for the arrangement"}, "notes": ["In our tests two codes' mixing energies differed by up to 1.3 meV per atom, which here would be 0.05 eV in the interaction parameter.", "The distances are means over each shared site's 4 nearest atoms.", "Coordinates of k are in the reciprocal axes of the conventional cell."], "caution": "Some of these results are doubtful; see the notes after them.", "values": {"band_gap_eV": 5.41, "band_gap_with_spin_orbit_eV": 5.4, "gap_type": null, "bowing_at_this_x_eV": null, "end_members_gaps_in_this_structure_eV": {"Ba3V2O8": 5.38, "Ba3(PO4)2": 7.0}, "mixing_energy_meV_per_atom": 1.2, "interaction_parameter_eV_per_shared_site": 0.04, "formation_energy_eV_per_atom": -3.148, "density_g_per_cm3": 5.2, "volume_Å3_per_atom": 15.02, "volume_above_vegards_law_percent": 0.0, "mean_nearest_neighbour_distances_Å": {"V–O": 1.71, "P–O": 1.55}}, "structure": {"cell": {"a": 5.657, "c": 21.144}, "sites": [["Ba", "3a", 0, 0, 0], ["Ba", "6c", 0, 0, 0.208], [{"V": 0.25, "P": 0.75}, "6c", 0, 0, 0.4074], ["O", "6c", 0, 0, 0.3328], ["O", "18h", 0.1529, 0.8471, 0.5671]], "relaxed_in": "r²SCAN", "starting_structure": "one between the relaxed Ba3V2O8 and Ba3(PO4)2, both begun in the structure of Ba3V2O8, which is a measured one from the Crystallography Open Database"}, "ground_state": {"method": "r²SCAN", "program": "dft", "energy_above_hull_meV_per_atom": 1}, "notes_on_the_results": {"notes": ["The conduction bottom has only 11% of its weight at zone-boundary point k = (0.5, 0, 0.5), unlike an end member's, so the gap counts as neither direct nor indirect. It may be narrower in a larger cell.", "The bowing has no value, since a band edge is unlike the end members'. Taken as they stand, the gaps would give 9.35 eV.", "That figure is of the gap from zone-boundary point k = (0, 0, 1.5) to zone-boundary point k = (0.5, 0, 0.5), which is 5.38 eV in Ba3V2O8 and 7.76 in Ba3(PO4)2.", "The structure is the supercell's average, in Ba3V2O8's symmetry, and the atoms lie up to 0.14 Å from its sites. A learned potential took the relaxation's first steps, and DFT finished it.", "The formation energy is relative to bcc Ba, black P (measured enthalpies usually start from red P or else from white P, which lies higher), bcc V and O₂ molecules."], "on_the_method": {"known_error": "In our tests on 35 oxides of early transition metals to which it gave over 4 eV, HSE06's gap was always wider than the measured one, mostly an edge of absorption, by 1.0 eV on average."}}, "run_times": {"this_property": ["r²SCAN single point, 6 runs (13 atoms): from 4 s (196 k-points) to 13 s (80 k-points) on 4 vCPUs, summing to 61 s.", "r²SCAN relaxation, 2 runs (13 atoms, 6 steps): 14 s (4×4×4 k-mesh) and 17 s (50 k-points) on 4 vCPUs.", "r²SCAN relaxation (130 atoms, 2×2×2 k-mesh, 6 steps): 2.3 min on 16 vCPUs (AMD EPYC).", "r²SCAN single point with band energies, 7 runs (13 atoms): from 7 s (10 k-points, bands at 5 k-points) to 27 s (4×4×4 k-mesh, bands at 49 k-points) on 4 vCPUs, summing to 1.9 min.", "r²SCAN single point with band energies (130 atoms, 1 k-point, bands at 16 k-points): 1.7 min on 16 vCPUs (AMD EPYC).", "The learned potential PET-MAD, first guess at the structure, which DFT may not use (13 atoms): 12 s on 4 vCPUs (Intel Xeon).", "The learned potential PET-MAD, relaxations of the shaken end members, with the choice of their supercell (130 atoms): 47 s on 4 vCPUs (Intel Xeon).", "HSE06 single point with band energies, 4 runs (13 atoms, bands at 5 k-points): from 12 s (25 k-points) to 30 s (10 k-points) on 16 vCPUs (AMD EPYC), summing to 81 s.", "icet and the learned potential PET-MAD, search for a special quasirandom structure, and its relaxation to start DFT from (130 atoms): 47 s on 4 vCPUs (AMD EPYC).", "r²SCAN+SOC single point with band energies, 2 runs (13 atoms, 10 k-points, bands at 5 k-points): 16 to 17 s each on 4 vCPUs (AMD EPYC).", "HSE06 single point with unfolded bands (130 atoms, 1 k-point, bands at 5 k-points): 72 min on 16 vCPUs (AMD EPYC).", "Together these used 21 vCPU-hours.", "Its runs, timed or not, include those on its pure end members."]}}